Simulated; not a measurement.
{"formula": "Mn2PtGe", "space_group": "P4/mmm", "property": "plasma frequency and Fermi velocity", "method": {"name": "r²SCAN", "program": "The DFT code and BoltzTraP2 26.3.1", "known_error": "In our tests on 28 metals, its plasma frequencies missed the measured ones by 13% in the median and were mostly too high, most of all in the magnets Fe and FeSn, at 1.7 and 2.6 times the measured."}, "notes": ["BoltzTraP2 interpolated the bands from 10356 irreducible k-points. The sums over the Fermi surface are at 300 K, without spin–orbit coupling. The plasma frequency is Drude's, unscreened. All electrons are taken to have one mean free path λ, which isn't calculated. Correlations that make electrons heavier are left out.", "These are the figures of the magnetic order that is given, and can change much with that order.", "The remaining notes are on the crystal's structure and ground state.", "r²SCAN can give a metal moments that are too large, or that the real one lacks, and can choose the wrong order.", "r²SCAN's large moments on Mn made several metals' volumes over 5% too large in our tests."], "caution": "The crystal's structure or ground state is in some doubt; see the notes after the results.", "values": {"plasma_frequency_eV": 3.63, "rms_fermi_velocity_1e5_m_per_s": 4.17, "resistivity_times_mean_free_path_1e-16_ohm_m2": 17.3, "lowest_plasma_frequency_eV": 3.63, "highest_plasma_frequency_eV": 3.65, "resistivity_times_mean_free_path_along_best_axis_1e-16_ohm_m2": 15.1, "resistivity_times_mean_free_path_along_worst_axis_1e-16_ohm_m2": 18.7}, "structure": {"cell": {"a": 3.952, "c": 3.777}, "sites": [["Mn", "2e", 0, 0.5, 0.5], ["Pt", "1a", 0, 0, 0], ["Ge", "1c", 0.5, 0.5, 0]], "relaxed_in": "r²SCAN", "starting_structure": "a calculated one from the Alexandria database"}, "ground_state": {"method": "r²SCAN", "program": "dft", "energy_above_hull_meV_per_atom": 10, "magnetic_order": "antiferromagnetic"}, "notes_on_the_results": {"notes": ["The plasma frequency is 3.63 eV in the ab plane and 3.65 along c, with a root mean square of 3.63. On their own k-mesh, these sums have 0.43 states per eV and atom at the Fermi level.", "The resistivity times λ is 18.7 × 10⁻¹⁶ Ω m² in the ab plane and 15.1 along c, with a harmonic mean of 17.3.", "The remaining notes are on the crystal's structure and ground state.", "In its magnetic order, a distortion shifts atoms by up to 0.02 Å, which is averaged out in the structure that is given."]}, "run_times": {"this_property": ["r²SCAN single point with band energies, 50 runs (16 atoms, 400 k-points, spin-polarised): from 34 s to 2.5 min (both of those: bands at 415 k-points) on 16 vCPUs, summing to 54 min.", "BoltzTraP2, band interpolation and Boltzmann transport, 5 runs (16 atoms): from 7 s (12 bands, 42 irreducible k-points) to 35 s (16 bands, 1,485 irreducible k-points) on 4 vCPUs (AMD EPYC), summing to 76 s.", "BoltzTraP2, band interpolation and Boltzmann transport, 2 runs (16 atoms, 16 bands): 77 s (3,822 irreducible k-points) and 11 min (10,356 irreducible k-points) on 32 vCPUs.", "Together these used 21 vCPU-hours."]}}